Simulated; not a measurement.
{"material": "Fm-3m Co₂MnSi(111) on Pm-3n V₃Sb(111)", "family": "joints between two conductors", "design": {"substrate": "V3Sb", "film": "Co2MnSi", "fit": 1}, "method": "One abrupt interface between two stoichiometric slabs in vacuum, at 0 K, with the film strained to the substrate. Indices are on the axes of each space group's standard setting. Each crystal was relaxed beforehand in r²SCAN+rVV10 in VASP. The learned potential PET-MAD ranked its faces and endings, and with D3 chose the arrangement, and but for magnetic metals and some other magnets set the film's thinning and inner displacements and each slab's far face, which DFT holds as they are. r²SCAN+rVV10 in our DFT code (PAW, 480 eV, dipole correction) relaxed up to 6 Å on each side of the interface, and the same atoms of each slab alone, for up to three pairs of endings. The values are those of the pair with the highest work of separation less the cost of its two cuts, which is the potential's less what the bare slabs gain in DFT.", "check_against_measurements": {"summary": "The works were compared with published values for 30 pairs. The 6 pairs of solid elements, whose values rest on estimated surface energies, were 0.27 J/m² off (root mean square), but the 24 of a metal on a carbide, nitride or boride, mostly measured as liquid drops and then raised by 28% (the median by which the solid metals' calculated surface energies exceed their liquids' measured surface tensions), were 1.3 J/m² too high on average, and their differences hardly beat predicting none (1.15 against 1.26 J/m²). The work functions of 41 faces, nearly all of elements, were 0.31 eV off, and 0.11 eV too low on average. Works between other compounds, and the distance, are unchecked. About a fifth of the library was added after this comparison: most of its magnets, ordered alloys and semimetals, every crystal of over 24 atoms, and those with Pr, Nd or a noble gas.", "properties": {"work of separation": {"bar": "missed, with an error in a change of 1.18 J/m², against a bar of 0.45 and 1.44 for predicting no change", "least_change_taken_as_resolved": "1.45 J/m²"}, "contact potential": {"bar": "missed, with an error in a change of 0.41 eV, against a bar of 0.30 and 0.82 for predicting no change", "least_change_taken_as_resolved": "0.45 eV"}}}, "warnings": ["Nothing tests how far the two crystals would react in time, or whether this interface could be grown. Other faces, endings or oxygen contents can give very different values."], "substrate": {"formula": "V3Sb", "space_group": "Pm-3n", "lattice_lengths_A": [4.899, 4.899, 4.899], "face": "(111)", "cells_in_the_ending": 1, "outer_planes_before_relaxing": "V₃, Sb at 0.7 Å, V₃ at 1.4 Å, Sb at 2.1 Å", "on_the_relaxed_bare_face": "each element's outermost atom lies at a depth of 0.0 Å for V and 0.4 Å for Sb", "bare_work_function_eV": 3.93}, "film": {"formula": "Co2MnSi", "space_group": "Fm-3m", "lattice_lengths_A": [5.573, 5.573, 5.573], "face": "(111)", "cells_in_the_ending": 1, "outer_planes_before_relaxing": "Co, Mn at 0.8 Å, Co at 1.6 Å, Si at 2.4 Å", "on_the_relaxed_bare_face": "each element's outermost atom lies at a depth of 0.0 Å for Co, 0.8 Å for Mn and 2.3 Å for Si", "note": "The lattice lengths are the unstrained crystal's, and the bare levels the strained film's.", "bare_work_function_eV": 4.04}, "fit": "3 cells of Co₂MnSi(111) on 1 of V₃Sb(111), with [1-21] along [10-1], in 41.6 Å² and 84 atoms; the film is strained by +1.5% and +1.5% in the plane and −1.7% along its normal", "values": {"work_of_separation_J_per_m2": 5.83, "shortest_distance_across_A": 2.39, "contact_potential_eV": 0.11}, "standard_errors": {}, "definitions": {"work_of_separation_J_per_m2": "The energy to part the interface into two relaxed slabs, with the film still strained.", "shortest_distance_across_A": "The shortest distance between an atom of the substrate and one of the film.", "contact_potential_eV": "The film's work function less the substrate's, on the bare faces that join."}, "search": ["the learned potential PET-MAD, with D3's dispersion, relaxed 96 placings of 6 pairs of endings, and has a work of separation of 5.84 J/m² for this one", "V₃Sb ends, before relaxing and in one cell of its face, in V₃, Sb at 0.7 Å, V₃ at 1.4 Å, Sb at 2.1 Å", "Co₂MnSi ends, before relaxing and in one cell of its face, in Co, Mn at 0.8 Å, Co at 1.6 Å, Si at 2.4 Å", "the potential has no spin, and was given Ni in place of Co", "in the search, ferromagnetic Co₂MnSi kept its bulk's structure throughout"], "other_endings": ["in the same DFT with Co₂MnSi ending in Mn, Co at 0.8 Å, Si at 1.6 Å, Co at 2.4 Å, which ranks 0.72 J/m² behind: contact potential +0.27 eV and work of separation 5.06 J/m², with a bare work function of 4.19 eV for Co₂MnSi and Co–V nearest across (its joined cell's furthest atom, of Co, moved 1.98 Å; less sure, for a rearranged joined cell, the start of a reaction or of mixing and an unsettled relaxation)"], "bonding": "shortest distance across 2.39 Å (Co–V, the film's atom first); contacts within 1.17 times their covalent radii and 0.7 Å of both atoms' shortest: Co–V 36.1 per nm² at 2.39–2.73 Å, Mn–V 14.4 per nm² at 2.66–2.85 Å, Mn–Sb 2.4 per nm² at 2.71 Å, Co–Sb 7.2 per nm² at 2.89–2.90 Å", "structure": {"cell_A": [[6.928, 0.0, 0.0], [-3.464, 6.0, 0.0], [0.0, 0.0, 38.4]], "symbols": "Sb V V V Sb V V V Sb V V V Sb V V V Sb V V V Sb V V V Sb V V V Sb V V V Sb V V V Si Co Mn Co Si Co Mn Co Si Co Mn Co Si Co Mn Co Si Co Mn Co Si Co Mn Co Si Co Mn Co Si Co Mn Co Si Co Mn Co Si Co Mn Co Si Co Mn Co Si Co Mn Co", "substrate_atoms": 36, "positions_from_the_learned_potential_A": [[3.45, 6.0, 6.76], [4.25, 3.38, 7.68], [1.87, 1.99, 7.68], [4.26, 0.62, 7.68], [-0.0, 4.0, 8.13], [2.66, 4.44, 8.92], [1.75, 0.09, 8.92], [5.97, 1.47, 8.92], [3.46, 2.0, 9.82], [0.85, 5.48, 10.34], [-1.71, 4.0, 10.35], [0.85, 2.52, 10.34], [3.46, 6.0, 11.05], [2.59, 0.47, 11.81], [5.23, 2.01, 11.8], [2.58, 3.53, 11.8], [0.0, 4.0, 12.48], [0.87, 1.5, 13.18], [1.73, 6.0, 13.18], [4.33, 4.5, 13.18], [3.47, 2.0, 13.91], [-0.84, 2.52, 14.61], [1.71, 4.0, 14.61], [-0.86, 5.47, 14.61], [3.46, 6.0, 15.24], [4.34, 3.55, 15.99], [1.69, 1.98, 15.99], [4.37, 0.47, 15.99], [0.01, 4.0, 16.82], [2.64, 4.62, 17.41], [-1.85, 5.97, 17.4], [-0.79, 1.41, 17.4], [3.46, 2.0, 17.98], [1.04, 5.73, 18.87], [-2.0, 4.03, 18.87], [0.98, 2.23, 18.87], [5.77, 2.0, 31.64], [4.62, 4.0, 30.85], [-0.0, 4.0, 30.05], [5.77, 2.0, 29.26], [4.62, 4.0, 28.47], [-0.0, 4.0, 27.68], [5.77, 2.0, 26.89], [4.62, 4.0, 26.1], [-0.0, 4.0, 25.31], [5.77, 2.0, 24.52], [4.62, 4.0, 23.72], [-0.0, 4.0, 22.93], [5.77, 2.0, 22.14], [4.62, 4.0, 21.35], [-0.0, 4.0, 20.56], [5.77, 2.0, 19.77], [2.31, 4.0, 31.64], [1.15, 6.0, 30.85], [3.46, 6.0, 30.05], [2.31, 4.0, 29.26], [1.15, 6.0, 28.47], [3.46, 6.0, 27.68], [2.31, 4.0, 26.89], [1.15, 6.0, 26.1], [3.46, 6.0, 25.31], [2.31, 4.0, 24.52], [1.15, 6.0, 23.72], [3.46, 6.0, 22.93], [2.31, 4.0, 22.14], [1.15, 6.0, 21.35], [3.46, 6.0, 20.56], [2.31, 4.0, 19.77], [-1.16, 6.0, 31.64], [1.15, 2.0, 30.85], [3.46, 2.0, 30.05], [-1.16, 6.0, 29.26], [1.15, 2.0, 28.47], [3.46, 2.0, 27.68], [-1.16, 6.0, 26.89], [1.15, 2.0, 26.1], [3.46, 2.0, 25.31], [-1.16, 6.0, 24.52], [1.15, 2.0, 23.72], [3.46, 2.0, 22.93], [-1.16, 6.0, 22.14], [1.15, 2.0, 21.35], [3.46, 2.0, 20.56], [-1.16, 6.0, 19.77]], "relaxed_positions_A": [[3.45, 6.0, 6.76], [4.25, 3.38, 7.68], [1.87, 1.99, 7.68], [4.26, 0.62, 7.68], [-0.0, 4.0, 8.13], [2.66, 4.44, 8.92], [1.75, 0.09, 8.92], [5.97, 1.47, 8.92], [3.46, 2.0, 9.82], [0.85, 5.48, 10.34], [-1.71, 4.0, 10.35], [0.85, 2.52, 10.34], [3.46, 6.0, 11.05], [2.59, 0.47, 11.81], [5.23, 2.01, 11.8], [2.58, 3.53, 11.8], [0.0, 4.0, 12.48], [0.87, 1.5, 13.18], [1.73, 6.0, 13.18], [4.33, 4.5, 13.18], [3.46, 2.0, 13.91], [-0.85, 2.51, 14.61], [1.71, 4.01, 14.61], [-0.86, 5.48, 14.61], [3.46, 6.0, 15.26], [4.35, 3.55, 16.0], [1.68, 1.99, 16.0], [4.37, 0.46, 16.0], [0.0, 4.0, 16.83], [2.63, 4.58, 17.43], [-1.81, 5.99, 17.43], [-0.82, 1.43, 17.43], [3.46, 2.0, 18.01], [1.06, 5.71, 18.9], [-2.01, 4.05, 18.9], [0.96, 2.23, 18.9], [5.78, 2.0, 31.76], [4.62, 4.0, 30.96], [0.0, 4.0, 30.17], [5.78, 2.0, 29.38], [4.62, 4.0, 28.59], [0.0, 4.0, 27.8], [5.78, 2.0, 27.01], [4.62, 4.0, 26.22], [0.0, 4.0, 25.43], [5.77, 2.0, 24.61], [4.62, 4.01, 23.82], [0.0, 4.0, 23.03], [5.77, 1.98, 22.24], [4.64, 4.03, 21.4], [0.0, 4.0, 20.65], [5.71, 1.98, 19.84], [2.31, 4.0, 31.76], [1.16, 6.0, 30.96], [3.47, 6.0, 30.17], [2.31, 4.0, 29.38], [1.16, 6.0, 28.59], [3.47, 6.0, 27.8], [2.31, 4.0, 27.01], [1.16, 6.0, 26.22], [3.47, 6.0, 25.43], [2.31, 3.99, 24.61], [1.17, 5.99, 23.82], [3.47, 6.0, 22.97], [2.32, 4.0, 22.24], [1.18, 5.97, 21.4], [3.47, 6.0, 20.39], [2.36, 3.95, 19.84], [-1.15, 6.0, 31.76], [1.16, 2.0, 30.96], [3.47, 2.0, 30.17], [-1.15, 6.0, 29.38], [1.16, 2.0, 28.59], [3.47, 2.0, 27.8], [-1.15, 6.0, 27.01], [1.16, 2.0, 26.22], [3.47, 2.0, 25.43], [-1.15, 6.0, 24.61], [1.15, 1.99, 23.82], [3.47, 2.0, 23.06], [-1.16, 6.01, 22.24], [1.12, 2.0, 21.4], [3.47, 2.0, 20.72], [-1.13, 6.06, 19.84]], "largest_force_eV_per_A": 0.06}, "run_times": ["structure search with the learned potential PET-MAD and D3 (84 atoms): 284 s on 16 vCPUs (AMD EPYC).", "r²SCAN+rVV10 relaxation of a slab in our DFT code, 7 runs (36 to 84 atoms): 227 to 4,260 s each on 16 vCPUs (Intel Xeon).", "r²SCAN+rVV10 single point of a slab in our DFT code, 2 runs (84 atoms): 678 to 1,474 s each on 60 vCPUs (Intel Xeon).", "r²SCAN+rVV10 single point of a slab in our DFT code, 3 runs (36 to 48 atoms): 56 to 225 s each on 16 vCPUs (Intel Xeon).", "r²SCAN+rVV10 relaxation of a slab in our DFT code (84 atoms): 9,624 s on 16 vCPUs (Intel Xeon).", "r²SCAN+rVV10 single point of a slab in our DFT code, with no result as it stopped with an error, 4 runs: 1,024 to 1,376 s each on 16 vCPUs (AMD EPYC, Intel Xeon)."]}